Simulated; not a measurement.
{"formula": "Na3CdF6", "space_group": "R-3", "property": "relaxed structure and formation energy", "method": {"name": "r²SCAN", "program": "dft", "known_error": "On oxides and halides in our tests, it missed measured formation enthalpies by 0.07 eV per atom and volumes by 1% on average. Its competing phases and elements may have used any of our builds. Put on one zero, their energies agreed within 0.13 meV per atom in nine of ten, but about one magnetic run in fifty ended in another state."}, "notes": ["A learned potential took the relaxation's first steps, and DFT finished it. No distortion of lower symmetry was looked for, except any that an order of spins or orbitals brings, so the crystal may be unstable against one.", "The hull is built from a list of measured and predicted phases of these elements, in the same method. Most of those were relaxed by a learned potential and then loosely by DFT, which in a few left the potential's cell as it was.", "The states at the Fermi level are averaged over about 0.1 eV.", "A label such as Cd1 counts that element's sites, in the structure's order.", "The formation energy is relative to bcc Na, hcp Cd and F₂ molecules.", "Our list of phases has no other structure of this formula, so none was compared.", "Without a U, r²SCAN can turn an insulating oxide or halide with moments into a metal.", "r²SCAN can give a metal moments that are too large, or that the real one lacks, and can choose the wrong order."], "caution": "Some of these results are doubtful; see the notes after them.", "structure": {"cell": {"a": 9.466, "c": 11.239}, "sites": [["Na", "18f", 0.0423, 0.2682, 0.2084], ["Cd", "3a", 0, 0, 0], ["Cd", "3b", 0, 0, 0.5], ["F", "18f", 0.0284, 0.1865, 0.88], ["F", "18f", 0.0263, 0.2075, 0.4038]], "relaxed_in": "r²SCAN", "before_relaxation": {"source": "a calculated one from the Alexandria database", "space_group": "R-3", "cell": {"a": 9.674, "c": 11.49}, "sites": [["Na", "18f", 0.0411, 0.2671, 0.2086], ["Cd", "3a", 0, 0, 0], ["Cd", "3b", 0, 0, 0.5], ["F", "18f", 0.028, 0.1862, 0.8798], ["F", "18f", 0.029, 0.208, 0.4037]]}}, "values": {"formation_energy_eV_per_atom": -2.49, "energy_above_hull_meV_per_atom": 34, "cohesive_energy_eV_per_atom": 3.45, "band_gap_eV": 0.0, "states_at_fermi_level_per_eV_per_atom": 0.66, "unenhanced_sommerfeld_coefficient_mJ_per_K2_per_mol_of_atoms": 1.55, "density_g_per_cm3": 3.37, "volume_Å3_per_atom": 14.54, "magnetic_order": "ferromagnetic", "kind_of_order_is_decided_in_this_method": true, "net_moment_μB_per_formula_unit": 1.0, "dimensions_of_bonding": 3, "is_polar": false, "nearest_neighbours_Å": {"Cd–F": 2.13, "Na–F": 2.25}, "neighbours": {"Na": "6 F at 2.25 to 2.37 Å", "Cd1": "6 F at 2.13 Å [CdF₆ octahedron, angles 84 to 96°]", "Cd2": "6 F at 2.14 Å [CdF₆ octahedron, angles 83 to 97°]", "F1": "1 Cd at 2.13 Å and 3 Na (1 at 2.25, 1 at 2.31 and 1 at 2.33 Å)", "F2": "1 Cd at 2.14 Å and 3 Na (1 at 2.26, 1 at 2.32 and 1 at 2.37 Å)"}, "shortest_distances_of_other_pairs_Å": {"Na–Cd": 3.33, "Na–Na": 3.47}, "lowest_mixture_of_other_formulas": [{"formula": "NaF", "space_group": "Fm-3m", "share_of_atoms": 0.6, "formation_energy_eV_per_atom": -2.951, "structure_is_from": "the Materials Project"}, {"formula": "CdF2", "space_group": "Fm-3m", "share_of_atoms": 0.3, "formation_energy_eV_per_atom": -2.495, "structure_is_from": "the Materials Project"}, {"formula": "F2", "space_group": "C2/c", "share_of_atoms": 0.1, "formation_energy_eV_per_atom": -0.048, "structure_is_from": "the Materials Project"}], "energy_above_that_mixture_meV_per_atom": 34}, "notes_on_the_results": {"notes": ["Through its 6 F, Na shares edges with 4 Na and 2 Cd, and corners with 4 Na (Na–F–Na 122 to 124°) and 2 Cd. Through its 6 F, each Cd shares edges with 6 Na, and corners with 6 Na.", "The relaxed crystal is itself among the listed phases, one from Alexandria.", "The Cd ions lie on a symmetry axis and, by a rough count from the net moment, may have their d level partly filled. Uniform strains that split it led to no clearly lower state, but no run started from a Jahn–Teller distortion that alternates from ion to ion. So r²SCAN could have missed a gap that needs such a distortion, or an order of the orbitals or charges."]}, "run_times": {"relaxation_and_ground_state": ["The learned potential PET-MAD, first guess at the structure, which DFT may not use (20 atoms): 12 s on 4 vCPUs (AMD EPYC).", "r²SCAN single point, 2 runs (20 atoms): 15 s (108 k-points, light settings) and 16 s (32 k-points, spin-polarised) on 4 vCPUs (Intel Xeon).", "r²SCAN single point, 16 runs (spin-polarised): from 8 s (20 atoms, 108 k-points, light settings) to 5.3 min (80 atoms, 128 k-points) on 16 vCPUs (Intel Xeon), summing to 18 min.", "r²SCAN relaxation (20 atoms, 128 k-points, spin-polarised, 5 steps): 25 s on 16 vCPUs (Intel Xeon).", "r²SCAN single point with band energies, 2 runs (20 atoms, 8×8×8 k-mesh, spin-polarised): 58 s (bands at 136 k-points) and 60 s (bands at 25 k-points) on 16 vCPUs (Intel Xeon).", "Together these used 5.4 vCPU-hours."]}}